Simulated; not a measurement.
{"formula": "C16H14I2N2", "space_group": "P2_1/c", "property": "electric field gradients and quadrupole couplings", "method": {"name": "r²SCAN+rVV10", "program": "dft", "known_error": "In our tests on 74 crystals, 83 quadrupole couplings of various elements lay typically 10% from the measured ones, and within 25% four times in five, though small ones can be far off."}, "notes": ["The gradients are for atoms at rest. Vzz is the tensor's principal value of largest size. A coupling is the size of eQVzz/h, for the isotope's tabulated quadrupole moment Q (Stone, IAEA, INDC(NDS)-0833, 2021). A site's number counts its element's sites in the structure's order.", "Spin–orbit coupling is left out, which can move the gradients at and beside I. In our tests it moved some heavy elements' by next to nothing, and Bi's in Bi₂Se₃ by over half.", "Our tests had no ²H, and no ¹⁴N in a molecule. Where water or a CH₃, NH₃ or NH₄ group turns, a measured coupling is an average, and can be far smaller.", "The remaining notes are on the crystal's structure and ground state.", "In a crystal of molecules, the gap in r²SCAN+rVV10 was typically 35 to 45% narrower than by G₀W₀ in our tests."], "values": {"sites": {"C1": {"Vzz_1e21_V_per_m2": 2.02, "asymmetry": 0.58}, "C2": {"Vzz_1e21_V_per_m2": 3.38, "asymmetry": 0.06}, "C3": {"Vzz_1e21_V_per_m2": 2.2, "asymmetry": 0.19}, "C4": {"Vzz_1e21_V_per_m2": -2.95, "asymmetry": 0.13}, "C5": {"Vzz_1e21_V_per_m2": 3.32, "asymmetry": 0.2}, "C6": {"Vzz_1e21_V_per_m2": 2.57, "asymmetry": 0.24}, "C7": {"Vzz_1e21_V_per_m2": 2.97, "asymmetry": 0.13}, "C8": {"Vzz_1e21_V_per_m2": 3.19, "asymmetry": 0.12}, "H1": {"Vzz_1e21_V_per_m2": 2.58, "asymmetry": 0.05, "isotope": "2H", "quadrupole_coupling_size_MHz": 0.179, "highest_NQR_line_MHz": 0.136}, "H2": {"Vzz_1e21_V_per_m2": 2.65, "asymmetry": 0.04, "isotope": "2H", "quadrupole_coupling_size_MHz": 0.183, "highest_NQR_line_MHz": 0.139}, "H3": {"Vzz_1e21_V_per_m2": 2.56, "asymmetry": 0.08, "isotope": "2H", "quadrupole_coupling_size_MHz": 0.177, "highest_NQR_line_MHz": 0.136}, "H4": {"Vzz_1e21_V_per_m2": 2.84, "asymmetry": 0.04, "isotope": "2H", "quadrupole_coupling_size_MHz": 0.196, "highest_NQR_line_MHz": 0.149}, "H5": {"Vzz_1e21_V_per_m2": 2.85, "asymmetry": 0.06, "isotope": "2H", "quadrupole_coupling_size_MHz": 0.197, "highest_NQR_line_MHz": 0.151}, "H6": {"Vzz_1e21_V_per_m2": 2.92, "asymmetry": 0.07, "isotope": "2H", "quadrupole_coupling_size_MHz": 0.202, "highest_NQR_line_MHz": 0.155}, "H7": {"Vzz_1e21_V_per_m2": 2.9, "asymmetry": 0.06, "isotope": "2H", "quadrupole_coupling_size_MHz": 0.2, "highest_NQR_line_MHz": 0.153}, "N": {"Vzz_1e21_V_per_m2": -8.84, "asymmetry": 0.26, "isotope": "14N", "quadrupole_coupling_size_MHz": 4.37, "highest_NQR_line_MHz": 3.57}, "I": {"Vzz_1e21_V_per_m2": 111, "asymmetry": 0.12, "Vzz_axis": "towards a neighbouring C", "isotope": "127I", "quadrupole_coupling_size_MHz": 1845, "highest_NQR_line_MHz": 552}}}, "structure": {"cell": {"a": 12.008, "b": 4.559, "c": 14.465, "beta": 94.99}, "sites": [["C", "4e", 0.0513, 0.0738, 0.0255], ["C", "4e", 0.175, 0.7379, 0.6093], ["C", "4e", 0.2641, 0.5433, 0.1221], ["C", "4e", 0.2935, 0.0949, 0.7074], ["C", "4e", 0.3233, 0.0337, 0.5464], ["C", "4e", 0.3778, 0.1946, 0.2158], ["C", "4e", 0.4089, 0.2368, 0.555], ["C", "4e", 0.4361, 0.1259, 0.1398], ["H", "4e", 0.0304, 0.1482, 0.0943], ["H", "4e", 0.073, 0.2669, 0.9856], ["H", "4e", 0.1352, 0.6721, 0.6716], ["H", "4e", 0.3003, -0.0731, 0.4806], ["H", "4e", 0.398, 0.0832, 0.2813], ["H", "4e", 0.4542, 0.2119, -0.0045], ["H", "4e", 0.5022, 0.536, 0.6476], ["N", "4e", 0.1437, 0.6294, 0.5302], ["I", "4e", 0.2197, 0.5143, 0.3304]], "relaxed_in": "r²SCAN+rVV10", "starting_structure": "a measured one from the Crystallography Open Database"}, "ground_state": {"method": "r²SCAN+rVV10", "program": "dft", "energy_above_hull_meV_per_atom": 288, "magnetic_order": "none"}, "notes_on_the_results": {"notes": ["Among the atoms of I, Vzz lies along 2 different directions.", "By Löwdin's projections, I's p orbital along the axis of Vzz holds 1.08 electrons, and the two across it 1.94 each on average. These counts move charge from anions to cations, so they compare only between sites with like neighbours, and to about 0.03 electron. In our tests such counts followed large changes of a gradient, but not always those of about 10%."]}, "run_times": {"this_property": ["r²SCAN+rVV10 single point with electric field gradients (68 atoms, 48 k-points): 23 s on 16 vCPUs (Intel Xeon).", "r²SCAN+rVV10 single point (68 atoms, 48 k-points): 53 s on 16 vCPUs (Intel Xeon).", "Together these used 20 vCPU-minutes."]}}